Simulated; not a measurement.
{"material": "amorphous Hf₇₃Sr₁₅Si₁₂ oxide", "family": "amorphous high-κ oxides", "design": {"base": "Hf", "second": "Sr", "second_percent": 15, "third": "Si", "third_percent": 12, "fourth": null, "fourth_percent": 0, "nitrogen": 0}, "nominal_atomic_percent": {"Hf": 25.61, "O": 64.91, "Si": 4.21, "Sr": 5.26}, "method": "One cell of this glass, which learned potentials quenched from the melt and DFT then relaxed. One cell's values scatter about the glass's. Springs kept the hot anions from pairing. So fast a quench leaves more disorder than a real glass has, and the composition may really crystallise or unmix. VASP then calculated the cells in r²SCAN+rVV10 at one k-point, without spin. A cell counts as relaxed if no force is over 0.15 eV/Å. A learned potential proposes how the ions follow a strain or a field, and directions in which it slides are pinned. That can leave one cell's modulus a fifth too high. The moduli are Voigt's averages, an upper bound. Neighbours are counted within 1.32 times the cation's usual distance to its three nearest anions, and their means are over the cations. The mean bond length averages each kind of bond's median. The formation energy is from the elements' crystals and molecules, whose runs had their own cutoff and k-meshes, with no correction. The electrons' responses are plain r²SCAN's. The spectrum is of independent electrons on a finer mesh, with the empty bands raised by HSE06's shift. Tauc's line is fitted where α is 30,000 to 200,000 per cm, and no gap is given where it ends well below the cells' lowest transitions. The index is at 633 nm, from ε∞ in a finite field, with that spectrum's dispersion.", "check_against_measurements": {"summary": "Against measurements on dense films and bulk glasses of oxides and oxynitrides, this method's mean error, and its root-mean-square error in a change, were: density 1% low and 5% (45 cases); Young's modulus 18% low and 21% (29 cases); index 1% high and 3% (34 cases); dielectric constant κ 3% low and 37% (76 cases); Tauc gap 13% low and 23% (31 cases, and 1 with no value). Over amorphous materials of all sorts, they were 1% high and 2% for 50 bond lengths, and 1% high and 13% for 53 coordination numbers. No formation energy or thermal conductivity was compared.", "properties": {"density": {"bar": "met", "least_change_taken_as_resolved": "12%"}, "Young's modulus": {"bar": "missed, with an error in a change of 21% (23% among films), against a bar of 11% and 64% for predicting no change", "least_change_taken_as_resolved": "26%"}, "refractive index": {"bar": "missed, with an error in a change of 4.1% among films, against a bar of 3.5% and 19% for predicting no change", "least_change_taken_as_resolved": "7%"}, "dielectric constant κ": {"bar": "missed, with an error in a change of 37% (45% among films), against a bar of 15% and 90% for predicting no change", "least_change_taken_as_resolved": "57%"}, "Tauc gap": {"bar": "missed, with an error in a change of 23%, against a bar of 9% and 39% for predicting no change", "least_change_taken_as_resolved": "26%"}, "mean bond length": {"bar": "missed, with an error in a change of 2.7% among films, against a bar of 2% and 22% for predicting no change", "least_change_taken_as_resolved": "4%"}, "mean coordination number": {"bar": "missed, with an error in a change of 13% (15% among films), against a bar of 10% and 69% for predicting no change", "least_change_taken_as_resolved": "17%"}}}, "atoms_in_the_cell": {"Hf": 26, "O": 65, "Si": 4, "Sr": 5}, "density_g_per_cm3": 8.031, "youngs_modulus_gpa": 126.134, "mean_coordination": 6.286, "mean_bond_length_angstrom": 2.159, "formation_energy_ev_per_atom": -3.62, "static_dielectric_constant": 15.027, "refractive_index": 1.98, "tauc_gap_ev": 5.664, "bulk_modulus_gpa": 112.525, "shear_modulus_gpa": 48.026, "electronic_dielectric_constant": 3.815, "hse06_gap_between_levels_at_gamma_ev": 5.52, "failures": [], "structure_from_the_learned_potential": {"cubic_cell_side_angstrom": 10.914, "positions_angstrom": {"Hf": [[3.894, 0.956, 7.43], [6.592, 9.828, 9.273], [10.02, 3.721, 5.418], [3.409, 10.494, 10.857], [3.696, 0.829, 3.845], [4.86, 8.959, 2.887], [8.143, 1.448, 4.115], [6.632, 9.928, 6.106], [5.695, 6.555, 5.31], [0.597, 3.016, 2.449], [1.171, 9.551, 7.664], [9.577, 3.818, 9.2], [0.493, 5.304, 0.093], [6.058, 6.173, 1.982], [9.181, 0.89, 0.32], [2.351, 3.147, 5.719], [4.265, 4.251, 7.963], [6.216, 0.723, 1.369], [6.738, 3.044, 6.631], [6.228, 3.622, 10.603], [3.357, 8.8, 5.569], [5.447, 3.36, 3.098], [1.0, 10.736, 2.145], [1.477, 1.9, 9.451], [8.959, 4.821, 2.161], [4.394, 7.118, 10.158]], "O": [[9.056, 5.38, 4.181], [7.651, 7.019, 5.856], [5.27, 8.28, 6.367], [3.78, 6.085, 8.599], [8.212, 10.328, 10.279], [7.016, 4.189, 1.792], [9.86, 3.942, 0.488], [10.646, 1.359, 1.68], [0.605, 8.784, 9.411], [1.727, 7.997, 6.433], [6.374, 9.665, 1.891], [2.573, 5.878, 0.2], [8.728, 3.347, 7.297], [0.565, 3.551, 6.729], [6.328, 7.701, 3.559], [4.934, 10.201, 4.744], [0.868, 3.861, 9.505], [5.945, 5.026, 6.761], [10.095, 1.825, 9.654], [5.91, 3.105, 8.632], [5.883, 1.323, 3.392], [8.17, 0.641, 2.186], [7.186, 3.194, 4.63], [2.696, 9.641, 3.756], [3.069, 10.001, 7.224], [9.791, 7.878, 4.567], [2.774, 1.089, 5.658], [3.175, 4.83, 6.285], [5.721, 5.68, 0.003], [7.835, 4.522, 9.721], [7.219, 1.036, 6.04], [5.618, 10.804, 7.703], [4.15, 4.764, 1.943], [8.031, 6.558, 1.709], [7.456, 1.934, 0.044], [6.168, 7.947, 9.565], [4.477, 7.571, 1.462], [4.808, 2.531, 6.435], [2.773, 2.747, 7.876], [5.756, 5.245, 3.804], [3.334, 0.901, 9.346], [8.354, 10.078, 4.744], [5.179, 2.484, 1.219], [9.718, 1.721, 5.3], [0.928, 3.682, 4.314], [1.855, 9.14, 1.023], [9.477, 3.094, 3.216], [5.417, 10.861, 10.555], [4.077, 10.814, 1.92], [10.68, 10.008, 3.571], [7.797, 9.412, 7.629], [1.678, 0.67, 0.205], [10.395, 9.879, 0.747], [3.477, 8.838, 9.833], [1.863, 1.386, 3.022], [10.231, 5.765, 9.345], [3.9, 7.295, 4.345], [0.876, 0.573, 8.092], [10.53, 9.772, 6.338], [0.129, 7.279, 0.648], [3.725, 2.884, 3.992], [4.031, 3.831, 10.191], [0.211, 5.167, 2.179], [1.934, 3.551, 0.961], [9.942, 5.843, 6.426]], "Si": [[9.906, 9.489, 4.886], [3.29, 4.409, 0.603], [0.496, 8.745, 0.112], [9.092, 6.577, 5.272]], "Sr": [[1.231, 5.848, 7.577], [2.137, 6.902, 2.578], [9.369, 0.723, 7.491], [7.949, 6.647, 8.403], [8.546, 8.841, 2.233]]}}, "structure_relaxed_by_dft": {"cubic_cell_side_angstrom": 10.881, "positions_angstrom": {"Hf": [[3.886, 0.964, 7.415], [6.572, 9.799, 9.224], [9.987, 3.7, 5.414], [3.403, 10.47, 10.826], [3.698, 0.84, 3.837], [4.839, 8.929, 2.874], [8.125, 1.438, 4.095], [6.604, 9.887, 6.071], [5.653, 6.523, 5.298], [0.603, 2.999, 2.454], [1.174, 9.525, 7.65], [9.568, 3.817, 9.158], [0.486, 5.296, 0.101], [6.033, 6.157, 1.968], [9.175, 0.893, 0.324], [2.356, 3.145, 5.703], [4.261, 4.247, 7.94], [6.204, 0.711, 1.359], [6.716, 3.024, 6.602], [6.21, 3.598, 10.564], [3.335, 8.777, 5.55], [5.438, 3.353, 3.086], [1.015, 10.698, 2.154], [1.488, 1.912, 9.439], [8.922, 4.789, 2.159], [4.37, 7.106, 10.135]], "O": [[9.032, 5.353, 4.171], [7.604, 7.0, 5.823], [5.228, 8.252, 6.348], [3.754, 6.074, 8.575], [8.212, 10.337, 10.18], [6.985, 4.17, 1.778], [9.825, 3.932, 0.478], [10.623, 1.35, 1.692], [0.59, 8.741, 9.387], [1.714, 7.97, 6.413], [6.363, 9.62, 1.864], [2.565, 5.869, 0.203], [8.698, 3.319, 7.27], [0.561, 3.544, 6.736], [6.303, 7.676, 3.543], [4.924, 10.163, 4.713], [0.885, 3.877, 9.48], [5.939, 5.012, 6.757], [10.094, 1.838, 9.629], [5.886, 3.053, 8.592], [5.878, 1.318, 3.383], [8.157, 0.626, 2.172], [7.162, 3.188, 4.607], [2.674, 9.631, 3.732], [3.059, 9.986, 7.186], [9.772, 7.845, 4.572], [2.764, 1.092, 5.637], [3.184, 4.841, 6.255], [5.701, 5.658, 10.869], [7.809, 4.491, 9.676], [7.195, 1.03, 6.022], [5.6, 10.771, 7.668], [4.157, 4.756, 1.931], [8.01, 6.529, 1.702], [7.439, 1.929, 0.053], [6.144, 7.923, 9.546], [4.456, 7.549, 1.437], [4.774, 2.537, 6.388], [2.767, 2.755, 7.849], [5.749, 5.228, 3.796], [3.342, 0.925, 9.332], [8.325, 10.041, 4.726], [5.151, 2.468, 1.211], [9.695, 1.699, 5.298], [0.924, 3.677, 4.316], [1.851, 9.104, 1.018], [9.442, 3.066, 3.214], [5.407, 10.824, 10.514], [4.075, 10.78, 1.919], [10.649, 9.976, 3.566], [7.769, 9.351, 7.584], [1.675, 0.668, 0.212], [10.357, 9.857, 0.749], [3.449, 8.823, 9.776], [1.873, 1.394, 3.013], [10.193, 5.765, 9.327], [3.883, 7.279, 4.306], [0.892, 0.574, 8.083], [10.503, 9.756, 6.331], [0.111, 7.256, 0.678], [3.708, 2.891, 3.973], [4.018, 3.82, 10.148], [0.204, 5.138, 2.186], [1.935, 3.532, 0.962], [9.888, 5.814, 6.434]], "Si": [[9.878, 9.461, 4.881], [3.283, 4.397, 0.598], [0.482, 8.714, 0.119], [9.054, 6.548, 5.265]], "Sr": [[1.23, 5.84, 7.567], [2.096, 6.882, 2.594], [9.328, 0.708, 7.494], [7.91, 6.623, 8.384], [8.527, 8.799, 2.241]]}}, "run_times": ["melt and quench on the learned potential PET-MAD-S 1.6 (with VASP's single points, to correct its pressure), 6 runs (99 to 102 atoms): 7,387 to 12,648 s each on 4 vCPUs (AMD EPYC).", "r²SCAN+rVV10 relaxation in VASP, 6 runs (99 to 102 atoms): 317 to 5,409 s each on 16 vCPUs (AMD EPYC, Intel Xeon).", "r²SCAN response to a field in VASP, 4 runs (99 to 100 atoms): 1,386 to 3,095 s each on 16 vCPUs (AMD EPYC).", "r²SCAN+rVV10 force constants in VASP, 4 runs (99 to 100 atoms): 817 to 1,408 s each on 16 vCPUs (AMD EPYC).", "r²SCAN+rVV10 elastic constants in VASP, 6 runs (99 to 102 atoms): 1,274 to 2,106 s each on 16 vCPUs (AMD EPYC).", "HSE06 levels in VASP, 4 runs (99 to 100 atoms): 171 to 357 s each on 16 vCPUs (AMD EPYC, Intel Xeon).", "r²SCAN optical spectrum in VASP, 4 runs (99 to 100 atoms): 604 to 1,406 s each on 16 vCPUs (AMD EPYC, Intel Xeon)."]}